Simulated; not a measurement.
{"formula": "CrTa2O6", "space_group": "P4_2/mnm", "property": "magnetic ordering temperature, exchange couplings and magnons", "method": {"name": "r²SCAN linear response, with a classical Monte Carlo", "program": "The DFT code and UppASD 6.0.2"}, "notes": ["These values belong to the calculated collinear order, which may well not be the real one, and another order would have others.", "The spins are turned slightly, with all the electrons free to relax, and the energy is mapped on E = −Σ J e·e over pairs of unit vectors, so a positive J favours parallel spins.", "The response leaves out the U with which the crystal was relaxed.", "The model leaves out anisotropy, which can hold a collinear order against a small gain.", "The Curie–Weiss temperature is much rougher than an ordering temperature, and can have the wrong sign where couplings compete.", "A coupling's neighbours are the number of such pairs that an atom of its first site has, on average.", "The values leave out spin–orbit coupling.", "The remaining notes are on the crystal's structure and ground state.", "r²SCAN+U can choose the wrong magnetic order, or give one to a crystal that really has none."], "caution": "Some of these results are doubtful; see the notes after them.", "structure": {"cell": {"a": 4.717, "c": 9.171}, "sites": [["Cr", "2a", 0, 0, 0], ["Ta", "4e", 0, 0, 0.3348], ["O", "4f", 0.3053, 0.3053, 0], ["O", "8j", 0.3007, 0.3007, 0.3293]], "relaxed_in": "r²SCAN+U (U = 1 eV on Cr)", "starting_structure": "a calculated one from the Materials Project"}, "values": {"curie_temperature_K": null, "mean_field_temperature_K": null, "curie_weiss_temperature_K": 130, "model_keeps_the_order": false, "magnon_bandwidth_meV": null, "mean_spins_with_what_they_induce_μB": {"Cr": 4.0}, "chief_couplings": [{"pair": "Cr–Cr", "distance_Å": 4.72, "neighbours": 4, "J_meV": 2.0}, {"pair": "Cr–Cr", "distance_Å": 5.67, "neighbours": 8, "J_meV": -1.0}, {"pair": "Cr–Cr", "distance_Å": 6.67, "neighbours": 2, "J_meV": 14.3}, {"pair": "Cr–Cr", "distance_Å": 6.67, "neighbours": 2, "J_meV": 3.7}, {"pair": "Cr–Cr", "distance_Å": 8.76, "neighbours": 16, "J_meV": 0.24}, {"pair": "Cr–Cr", "distance_Å": 11.01, "neighbours": 8, "J_meV": 0.24}, {"pair": "Cr–Cr", "distance_Å": 13.34, "neighbours": 2, "J_meV": -3.8}, {"pair": "Cr–Cr", "distance_Å": 13.34, "neighbours": 2, "J_meV": 0.1}]}, "measured": ["Measured on Ta2CrO6 (P21/c): Curie-Weiss temperature -30 K (from the magnetic susceptibility, on a powder)."], "ground_state": {"method": "r²SCAN+U", "program": "dft", "energy_above_hull_meV_per_atom": 27, "magnetic_order": "ferromagnetic", "kind_of_order_is_decided_in_this_method": false}, "notes_on_the_results": {"notes": ["An oxide or a halide without a gap is often a false metal, whose couplings can be far from the real crystal's.", "In this calculation it is a metal. The moment on Ta (0.31 μB) counts as induced, and not as a spin. Induced moments are by Hirshfeld's partitioning.", "All of one atom's couplings add up to: Cr +33.7 meV. The model fades them out between 12 and 24 Å, and each sum is of the faded ones, though the chief couplings are given whole.", "Cooled in UppASD, the model ends in a spiral with a period of about 14 Å, 2.5 meV per spin below this order. That gain is 12.7% of the cooled state's energy. In that state the Cr–Cr pairs at 5.67 Å that are parallel in this order have a mean cosine of −0.50, and the Cr–Cr pairs at 8.76 Å that are parallel in this order have a mean cosine of −0.50.", "In a classical Monte Carlo (UppASD) the cooled state orders at 74 K, against 149 K in mean field. Since that state isn't the collinear order that was calculated, neither of its temperatures is given as a value. Couplings from small turns may not hold so far from the calculated order, so they suggest only that turning some spins would lower it. The order's stiffness depends on distant couplings, which fade out of the model between 12 and 24 Å, so the Monte Carlo's figure is rough.", "The response is on a k-mesh of 432 points, with a smearing of 0.1 eV.", "A metal's distant couplings converge slowly. In our test on 142 metals of up to 16 atoms, by the force theorem, a k-mesh 1.5 times as fine, with the couplings faded out by 36 Å, changed the mean-field temperature by a median 1%. It changed those stiffnesses and magnon speeds that we would give as values by a median 3%, and one in ten by over 14%, and it reversed the order's stability against small turns in 9 of the metals.", "The remaining notes are on the crystal's structure and ground state.", "The lowest calculated mixture of competing phases rests on the fitted energy of Cr, with which that metal's compounds are usually off by 0.1 eV for each of its atoms, and seldom by over 0.3. Alloys and other metal-rich compounds of Cr are left out in r²SCAN+U, and one of them might lower the mixture.", "The magnetic order is undecided, since the lowest states are too close to rank with confidence.", "The crystal comes out as a metal with its U, which suits insulators: a U favours moments, and an order of charges or orbitals that would open a gap can be missed."]}, "run_times": {"this_property": ["r²SCAN single point (18 atoms, 64 k-points, spin-polarised, light settings): 8 s on 4 vCPUs (AMD EPYC).", "r²SCAN single point with exchange couplings (18 atoms, 432 k-points, spin-polarised): 10 min on 8 vCPUs (Intel Xeon).", "UppASD, classical Heisenberg Monte Carlo temperature scan with the model's ground state (2 spins and 564 couplings per cell, supercells of some thousands of spins): 5.3 min on 2 vCPUs (AMD EPYC).", "Together these used 92 vCPU-minutes."]}}